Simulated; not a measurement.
{"formula": "Pd3CrO6", "space_group": "Cmmm", "property": "phonon spectrum", "method": {"name": "harmonic phonons by finite displacements in r²SCAN", "program": "Our DFT code for the forces and phonopy 4.13 for the interpolation, with our own scripts for the force constants and sums", "known_error": "In our tests of r²SCAN, 11 of 136 crystals with a measured structure had an imaginary mode, and in 7 crystals whose lowest mode was at 20i to 73i cm⁻¹, VASP's lay within 9 cm⁻¹ of it."}, "notes": ["The force constants are from frozen waves at 9 distinct wavevectors, on a superlattice that is at least 12 Å across.", "Its magnetic state has less symmetry than its space group, as has any distortion that comes with it, which can split modes, and where it makes two kinds of one named point, the softer is listed.", "The electrons are smeared by 0.15 eV, which weakens any anomaly that comes from the Fermi surface.", "The zone's boundary is listed only where a wave doubles the cell.", "The k-points can move a metal's low modes far: in our tests a denser mesh raised one by half in one metal, and made a large imaginary one real in another.", "The dispersion's lines are in the reciprocal axes of the conventional cell, and run from Γ up to the wave that doubles the primitive cell. A point with * is interpolated, which is least sure for the lowest branches, and can make a real mode imaginary.", "A negative frequency is an imaginary one.", "Wavevectors q are in the reciprocal axes of the conventional cell. After ≡ comes the shortest equivalent one.", "The remaining notes are on the crystal's structure and ground state.", "Without a U, r²SCAN can turn an insulating oxide or halide with moments into a metal.", "r²SCAN can give a metal moments that are too large, or that the real one lacks, and can choose the wrong order."], "caution": "Some of these results are doubtful; see the notes after them.", "values": {"has_imaginary_modes": true, "most_imaginary_frequency_cm-1": -388, "most_imaginary_at": "Γ", "highest_frequency_cm-1": 731, "optical_frequencies_at_gamma_cm-1": [-388, 117, 134, 158, 171, 205, 205, 206, 250, 298, 370, 381, 384, 395, 428, 448, 457, 461, 471, 480, 553, 584, 602, 632, 675, 699, 714], "frequencies_at_zone_boundary_cm-1": {"q = (1, 0, 0) ≡ (0, 1, 0)": [-142, -89, 76, 97, 123, 133, 168, 168, 196, 201, 211, 220, 313, 334, 352, 363, 410, 436, 460, 484, 484, 491, 492, 513, 539, 557, 651, 674, 686, 721], "q = (1/2, 1/2, 0)": [-124, 70, 92, 100, 104, 148, 153, 162, 168, 187, 195, 237, 282, 318, 370, 414, 421, 430, 439, 465, 470, 492, 499, 519, 550, 594, 650, 658, 704, 716], "q = (1, 0, 1/2)": [127, 139, 174, 175, 178, 191, 200, 204, 206, 220, 236, 269, 316, 317, 336, 357, 383, 434, 469, 480, 488, 504, 510, 531, 563, 564, 570, 640, 686, 719], "q = (1/2, 1/2, 1/2)": [134, 147, 153, 158, 176, 188, 196, 200, 219, 263, 266, 309, 313, 331, 342, 395, 414, 428, 441, 445, 451, 509, 514, 530, 545, 573, 600, 611, 706, 711], "q = (0, 0, 1/2)": [144, 154, 157, 181, 185, 189, 198, 214, 220, 255, 279, 285, 311, 321, 352, 357, 397, 416, 426, 428, 457, 492, 521, 539, 550, 564, 605, 627, 672, 731]}, "dispersion_cm-1": {"(ζ, 0, 0)": {"ζ = 0": [-388, 0, 0, 0, 117, 134, 158, 171, 205, 205, 206, 250, 298, 370, 381, 384, 395, 428, 448, 457, 461, 471, 480, 553, 584, 602, 632, 675, 699, 714], "ζ = 1/2*": [-140, 41, 70, 109, 120, 131, 146, 163, 172, 195, 208, 226, 270, 338, 390, 399, 414, 430, 439, 454, 468, 488, 497, 532, 569, 582, 642, 675, 692, 720], "ζ = 1": [-142, -89, 76, 97, 123, 133, 168, 168, 196, 201, 211, 220, 313, 334, 352, 363, 410, 436, 460, 484, 484, 491, 492, 513, 539, 557, 651, 674, 686, 721]}, "(0, ζ, 0)": {"ζ = 0": [-388, 0, 0, 0, 117, 134, 158, 171, 205, 205, 206, 250, 298, 370, 381, 384, 395, 428, 448, 457, 461, 471, 480, 553, 584, 602, 632, 675, 699, 714], "ζ = 1/2*": [-289, 23, 41, 101, 129, 134, 156, 165, 182, 201, 218, 239, 275, 342, 366, 404, 404, 430, 454, 466, 471, 479, 481, 530, 572, 581, 647, 660, 706, 714], "ζ = 1": [-142, -89, 76, 97, 123, 133, 168, 168, 196, 201, 211, 220, 313, 334, 352, 363, 410, 436, 460, 484, 484, 491, 492, 513, 539, 557, 651, 674, 686, 721]}, "(0, 0, ζ)": {"ζ = 0": [-388, 0, 0, 0, 117, 134, 158, 171, 205, 205, 206, 250, 298, 370, 381, 384, 395, 428, 448, 457, 461, 471, 480, 553, 584, 602, 632, 675, 699, 714], "ζ = 1/4": [-245, 79, 83, 135, 136, 180, 200, 201, 216, 228, 233, 268, 275, 335, 370, 380, 402, 405, 420, 442, 488, 497, 506, 529, 580, 607, 640, 652, 674, 716], "ζ = 1/2": [144, 154, 157, 181, 185, 189, 198, 214, 220, 255, 279, 285, 311, 321, 352, 357, 397, 416, 426, 428, 457, 492, 521, 539, 550, 564, 605, 627, 672, 731]}}, "density_of_states": {"bin_width_cm-1": 40, "percent_of_modes": [0, 2, 4, 8, 10, 8, 5, 4, 5, 4, 8, 8, 7, 5, 5, 3, 4, 6, 0], "percent_imaginary": 2.1}, "mean_frequency_cm-1": null, "zero_point_energy_meV_per_atom": null, "vibrational_entropy_J_per_K_mol_atoms": null, "isochoric_heat_capacity_J_per_K_mol_atoms": null}, "structure": {"cell": {"a": 7.207, "b": 9.905, "c": 3.09}, "sites": [["Pd", "2a", 0, 0, 0], ["Pd", "4f", 0.25, 0.25, 0.5], ["Cr", "2b", 0.5, 0, 0], ["O", "4j", 0, 0.3689, 0.5], ["O", "8p", 0.212, 0.1236, 0]], "relaxed_in": "r²SCAN", "starting_structure": "a calculated one from the Alexandria database"}, "ground_state": {"method": "r²SCAN", "program": "our DFT code", "energy_above_hull_meV_per_atom": 132, "magnetic_order": "antiferromagnetic"}, "notes_on_the_results": {"notes": ["The imaginary modes weren't calculated again with more k-points, although too few can make one where the bands are steep.", "There are imaginary modes at 5 of the 9 wavevectors that were calculated. The lowest calculated mode is 388i cm⁻¹ at Γ. It has 100% of its kinetic energy on O, and moves the atoms mostly along a. O moves furthest. So in r²SCAN the crystal would distort at 0 K, but that functional can invent such a mode in a magnetic metal. In our test it gave a stable ferromagnet (hcp Co) a mode of about 250i cm⁻¹ in two codes, where PBEsol has a real one at 266 cm⁻¹.", "The sums over the modes don't count as values, since they need every mode to be real. With every imaginary mode, which is 2.1% of all, taken as a real one of the same size, the sums over the zone give a mean frequency of 367 cm⁻¹, a zero-point energy of 68.3 meV per atom, and at 298 K an entropy of 18.3 and a heat capacity of 18.9 J/(K·mol of atoms).", "It's calculated as a metal, without LO–TO splitting, so if the real crystal has a gap, the top of each band of modes may be too low.", "The forces are those of its calculated antiferromagnetic order at 0 K.", "The remaining notes are on the crystal's structure and ground state.", "In its magnetic order, a distortion shifts atoms by up to 0.04 Å, which is averaged out in the structure that is given."]}, "run_times": {"this_property": ["Our DFT code, r²SCAN single point, 122 runs (spin-polarised): from 28 s (20 atoms, 288 k-points) to 4.6 min (80 atoms, 72 k-points) on 16 vCPUs (AMD EPYC), summing to 4.3 h.", "phonopy, phonon spectrum and thermal properties from given force constants (10 atoms): 2 s on 4 vCPUs (AMD EPYC).", "phonopy, phonon density of states from given force constants (10 atoms): 1 s on 4 vCPUs (AMD EPYC).", "phonopy, phonon dispersion from given force constants (10 atoms): 1 s on 4 vCPUs (AMD EPYC).", "Together these used 69 vCPU-hours."]}}